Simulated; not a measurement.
{"formula": "SbSeI", "space_group": "Pnma", "property": "an insulator's quasiparticle gap, with spin–orbit coupling", "method": {"name": "G₀W₀ with spin–orbit coupling, starting from the crystal as relaxed in r²SCAN+rVV10", "program": "dft", "run_in": "G₀W₀ with spin–orbit coupling", "as_run": ["G₀W₀ from r²SCAN, by the DFT code, on the structure that r²SCAN+rVV10 relaxed in the DFT code, with the screening's full dependence on frequency and without phonons. Each band edge is then moved as spin–orbit coupling moves it in r²SCAN."], "by_quantity": ["band gap, least direct gap: G₀W₀ from r²SCAN, plus r²SCAN's shift by spin–orbit coupling"], "in_general": "One step of many-body perturbation theory corrects the band edges, usually r²SCAN's. With elements beyond Ni, each then moves as spin–orbit coupling moves it in r²SCAN. Excitons and phonons are left out. On 23 heavy-atom crystals it missed measured gaps by 0.2 eV on average and 0.9 at worst, mostly too wide. Beyond those, CsF's was 0.8 too narrow. Copper's filled d levels make gaps about 1 eV too narrow, probably partly because our basis is incomplete. The DFT code calculates the quasiparticle levels, and r²SCAN's with and without the coupling. Our own scripts extrapolate the first in plane waves and k-points, interpolate them onto the crystal's denser bands, and add the coupling's effect.", "caveats": ["No parameter was fitted to measurement, but r²SCAN is G₀W₀'s usual start here because it came nearest to measured gaps in tests, which may have included this crystal."]}, "notes": ["G₀W₀ from r²SCAN, by the DFT code, on the structure that r²SCAN+rVV10 relaxed in the DFT code, with the screening's full dependence on frequency and without phonons. Each band edge is then moved as spin–orbit coupling moves it in r²SCAN."], "structure": {"cell": {"a": 8.835, "b": 4.141, "c": 10.497}, "sites": [["Sb", "4c", 0.1154, 0.25, 0.1293], ["Se", "4c", 0.3357, 0.25, 0.4537], ["I", "4c", 0.015, 0.25, 0.6741]], "relaxed_in": "r²SCAN+rVV10", "starting_structure": "a measured one from the Crystallography Open Database"}, "values": {"band_gap_by_G₀W₀_plus_r²SCAN's_shift_by_spin–orbit_coupling_in_eV": 2.02, "least_direct_gap_by_G₀W₀_plus_r²SCAN's_shift_by_spin–orbit_coupling_in_eV": 2.05, "excess_of_the_least_direct_gap_over_the_band_gap_by_G₀W₀_plus_r²SCAN's_shift_by_spin–orbit_coupling_in_eV": 0.04}, "notes_on_the_results": {"notes": ["Band gap in G₀W₀, with spin–orbit coupling: 2.02 eV, indirect, from a point near k = (0, 0, 0.43) to the zone-boundary point k = (0.5, 0, 0.5). The least direct gap is 2.05 eV, at a point near k = (0.27, 0, 0.36). Here k is in the reciprocal axes of the conventional cell. Without the coupling the band gap is 2.17 eV. The steps and the error that follow are of that gap.", "In r²SCAN without rVV10, G₀W₀'s two edge states lie 1.65 eV apart. With bare exact exchange in place of r²SCAN's exchange and correlation they would lie 6.8 eV apart, so screening takes back 4.6 eV. The quasiparticles' weights Z are 0.76 at the top and 0.78 at the bottom.", "Convergence: 20 k-points, with the screening and the empty bands cut off at 100 eV, give an unconverged 2.10 eV. Extrapolating the mesh, from 8 and 20 points, changes that by 0.00 eV. Extrapolating the basis, by runs with harder PAW files and cutoffs of up to 260 eV on a coarser mesh, and by a remainder that is fitted to higher cutoffs in small cells, changes it by +0.08 eV. The numerical error is about ±0.06 eV, mostly from the basis."], "on_the_method": {"caveats": ["The numerical error is about ±0.06 eV, mostly from the basis."], "uncertainty_of_the_calculation": {"band gap": "0.06 eV"}}}, "run_times": {"this_calculation": ["G₀W₀@r²SCAN quasiparticle energies with their ground state, 3 runs (12 atoms): from 2.8 min (2 k-points, 968 bands, 100 eV screening cutoff) to 15 min (8 k-points, 968 bands, 100 eV screening cutoff) on 4 vCPUs (Intel Xeon), summing to 22 min.", "G₀W₀@r²SCAN quasiparticle energies with their ground state, 3 runs (12 atoms): from 2.6 min (2 k-points, 1,956 bands, 165 eV screening cutoff) to 14 min (2 k-points, 3,764 bands, 260 eV screening cutoff) on 16 vCPUs, summing to 29 min.", "r²SCAN+rVV10 single point with band energies, 2 runs (12 atoms, 36 k-points): 27 s (bands at 5 k-points) and 35 s (bands at 9 k-points) on 4 vCPUs (Intel Xeon).", "r²SCAN single point, 2 runs (12 atoms): 20 s (36 k-points) and 44 s (108 k-points) on 4 vCPUs (Intel Xeon).", "r²SCAN single point with band energies, 2 runs (12 atoms, 36 k-points): 9 s (bands at 68 k-points) and 11 s (bands at 49 k-points) on 16 vCPUs.", "r²SCAN single point with band energies, 3 runs (12 atoms, 36 k-points): from 18 s (bands at 5 k-points) to 37 s (bands at 31 k-points) on 4 vCPUs (Intel Xeon), summing to 87 s.", "r²SCAN+SOC single point with band energies (12 atoms, 36 k-points, with a search for the band edges over many further k-points): 10 min on 16 vCPUs (AMD EPYC).", "Together these used 12 vCPU-hours."]}}